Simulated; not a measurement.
{"formula": "MgAuGa", "space_group": "P-62m", "property": "Bader charges", "method": {"name": "r²SCAN, with Bader's analysis of the density", "program": "our DFT code", "known_error": "In our tests on over 100 crystals, our DFT code's and VASP's mean charges of an element differed by 0.01 e in the median, and by about 0.3 e at most, in perchlorates, where our DFT code's match a calculation with all the electrons."}, "notes": ["Sites are numbered by element in the order of the structure's list, and are given only where an element's atoms differ by 0.05 e or more.", "A Bader charge is not an oxidation state: in a salt it's usually smaller, and in an alloy it also counts how the atoms share the space.", "Our own script averages the atoms' charges, and gives any maximum of the density on a bond between two like atoms of a non-metal or metalloid to those atoms.", "Electrons between the atoms, as in an electride, count as an atom's unless the density has a maximum there.", "The values leave out spin–orbit coupling."], "values": {"mean_charges_e": {"Mg": 1.62, "Au": -1.69, "Ga": 0.07}, "charges_of_unlike_sites_e": {"Au1": -1.51, "Au2": -1.78}, "mean_basin_volumes_Å3": {"Mg": 6.0, "Au": 28.9, "Ga": 18.1}}, "structure": {"cell": {"a": 7.351, "c": 3.4}, "sites": [["Mg", "3f", 0.3829, 0, 0], ["Au", "1a", 0, 0, 0], ["Au", "2d", "1/3", "2/3", 0.5], ["Ga", "3g", 0.7182, 0, 0.5]], "relaxed_in": "r²SCAN", "starting_structure": "a measured one from the Crystallography Open Database"}, "ground_state": {"method": "r²SCAN", "program": "our DFT code", "energy_above_hull_meV_per_atom": 0, "magnetic_order": "none"}, "run_times": {"this_property": ["Our DFT code, r²SCAN single point with Bader charges (9 atoms, 735 k-points): 14 s on 4 vCPUs (AMD EPYC)."]}}